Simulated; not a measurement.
{"molecule": "Ga(O2CH)2", "what": "The cross section and rate for the ionisation of bis(formato)gallium by electrons, with its polarisability, in the gas", "formula": "C2H2GaO4", "ligands": {"O2CH": "formato"}, "about": "Each species is calculated as one molecule in vacuum, in its lowest form found. Molecules are chosen to fill series, and some have never been made.", "series": ["The ions of M(O2CH)2, in the gas", "The ions of GaX2, in the gas", "The ions of GaMe₂₋ₙ(O2CH)ₙ, in the gas", "The ions of Ga(O2CH)ₙ, in the gas"], "method": {"structure": "The lowest form found of the neutral, a doublet, from starts that the learned potential OrbMol-v2 proposed. It was relaxed in ωB97X-D3(BJ), in PySCF.", "cross_section": "The binary-encounter-Bethe (BEB) model of Kim and Rudd (Phys. Rev. A 50, 3954), a formula with no fitted constant, on the binding and kinetic energies of Hartree–Fock orbitals from PySCF 2.15.1. Those are in def2-TZVP. The level with the largest share (99%) of the orbital that ωB97X-D3(BJ)'s ion lacks is moved to ωB97M-V's vertical ionisation energy, as is any that lies above that, and the others keep Hartree–Fock's energies, which are often too deep. The rates depend strongly on those levels, so they're rougher than the peak. It's the total over all the ions that a collision gives, but leaves out excitation followed by autoionisation. Orbitals of like energies are listed together. Atoms beyond Ne have that basis uncontracted, and SBKJC core potentials, after Huo and Kim (Chem. Phys. Lett. 319, 576). Ionisation from those cores is left out.", "on_G₀W₀'s_levels": "The same sum, on ωB97X-D3(BJ)'s orbitals in that basis, with their binding energies from PySCF's G₀W₀ (density-fitted, by analytic continuation), and with no level moved. Each estimates a band of the photoelectron spectrum, without spin–orbit coupling, though beyond about 20 eV a real band often breaks up into satellites. Levels that DFT puts deeper than 40 eV only keep DFT's energies, and are marked so. A level's make-up is Löwdin's, in the free atoms' orbitals. Each spin has levels of its own, which only roughly stand for the ion's multiplets.", "dipole_and_polarisability": "ωB97M-V without its VV10 term, in PySCF, with all electrons in x2c-TZVPPall and diffuse functions. The polarisability is the electronic part alone, from the dipole in small static fields."}, "checks_against_measurements": ["On 13 measured peak cross sections of main-group molecules (etchants, CO2 and halides of Si, Ga, Ge and Sn), BEB on Hartree–Fock's levels is off by a mean of 1.54 Å² (20.6%), and it misses the limits that were set beforehand (20% in values, 50% in their differences, and 85% of those with the right sign). Its mean signed error is -9.8%, and its largest is 3.71 Å². Its differences between related molecules are 38% off, and 10 of the 11 that are clearly not zero have the right sign. On those 13, BEB on G₀W₀'s levels is off by 22.7%, and misses the limits too. On 7 more (alcohols, oxides of nitrogen and C2H2), which are too few to judge, the two are off by 12.5% and 20.6%, or 16.1% and 19.5% with a rough value for SiMe4.", "The rates, and the cross sections away from the peak, aren't checked.", "On 240 measured photoelectron bands up to 20 eV, of 50 small closed-shell molecules with no metal (matched in order), G₀W₀ is off by a mean of 0.24 eV (1.6%) and at most 1.0 eV, which passes the limit of 3% that was set beforehand. On 58 measured first bands of closed shells, many with heavy atoms, G₀W₀ is off by a mean of 0.15 eV (1.3%) and at most 0.5 eV, which passes the limit of 3% that was set beforehand. Radicals' aren't checked.", "On 16 measured polarisabilities (of hydrides, halides, three metallocenes and OsO4), ωB97M-V is off by a mean of 0.31 Å³ (3.6%), which passes the limit of 6% that was set beforehand, as do its trends. It had no case like this one, so this counts as unchecked."], "vertical_ionisation_energy_eV": {"ωB97M-V": 8.67, "PBE0-D3(BJ)": 8.64, "r²SCAN-D4": 8.63, "B2GP-PLYP-D3(BJ)": 8.6, "CCSD(T)": 8.65}, "Hartree–Fock_orbitals_[binding_eV,kinetic_eV,electrons]": [[9.4, 34.0, 1, "moved to the ionisation energy"], [13.2, 62.2, 4], [13.2, 69.2, 1], [13.5, 58.6, 1], [13.7, 68.1, 2], [14.0, 62.8, 2], [15.4, 47.1, 1], [16.2, 42.3, 1], [17.3, 48.6, 3], [17.6, 48.3, 1], [18.3, 64.6, 2], [18.8, 61.2, 2], [19.9, 58.7, 4], [23.1, 50.6, 2], [23.6, 46.2, 2], [32.9, 348.9, 10], [36.8, 83.4, 4], [40.2, 68.6, 4], [124.2, 166.7, 6], [180.1, 88.5, 2], [310.3, 436.1, 4], [560.1, 794.4, 8]], "BEB_cross_section_Å²": {"10 eV": 0.12, "12 eV": 0.3, "15 eV": 0.847, "20 eV": 2.51, "30 eV": 5.87, "50 eV": 9.35, "70 eV": 10.7, "100 eV": 11.1, "200 eV": 9.73, "500 eV": 6.29, "1000 eV": 4.0}, "its_peak": {"eV": 98, "Å²": 11.1}, "BEB_rate_coefficient_for_Maxwellian_electrons_m³_per_s": {"kT = 2 eV": {"value": 1.8e-16, "with_the_methods'_highest_and_lowest_ionisation_energies": [1.8e-16, 1.9e-16]}, "kT = 3 eV": {"value": 1.4e-15, "with_the_methods'_highest_and_lowest_ionisation_energies": [1.4e-15, 1.4e-15]}, "kT = 5 eV": {"value": 9.8e-15, "with_the_methods'_highest_and_lowest_ionisation_energies": [9.8e-15, 9.8e-15]}, "kT = 10 eV": {"value": 5.8e-14, "with_the_methods'_highest_and_lowest_ionisation_energies": [5.8e-14, 5.9e-14]}}, "on_G₀W₀'s_levels": {"G₀W₀_levels_[binding_eV,kinetic_eV,electrons,make-up]": [[8.7, 39.5, 1, "38% Ga 4s, 30% Ga 4p"], [11.6, 73.0, 1, "97% O 2p"], [11.9, 69.5, 2, "95% O 2p"], [12.0, 65.3, 4, "99% O 2p"], [12.3, 65.3, 2, "86% O 2p"], [12.7, 61.0, 1, "71% O 2p"], [14.4, 46.1, 1, "46% O 2p, 25% Ga 4s"], [14.9, 42.6, 1, "37% O 2p, 32% Ga 4s"], [15.7, 48.8, 2, "61% O 2p, 35% C 2p"], [16.0, 57.2, 2, "65% O 2p, 26% C 2p"], [16.4, 60.4, 2, "66% O 2p"], [16.9, 63.0, 2, "69% O 2p"], [17.5, 62.8, 4, "60% O 2p"], [20.7, 51.1, 2, "24% C 2p, 20% O 2p"], [21.2, 44.6, 2, "26% O 2p, 22% C 2p"], [27.1, 350.6, 10, "98% Ga 3d"], [31.1, 81.1, 4, "68% O 2s, 26% C 2p"], [34.2, 68.4, 4, "52% O 2s, 23% C 2s"], [106.0, 165.5, 6, "100% Ga 3p", "DFT's"], [156.8, 87.9, 2, "100% Ga 3s", "DFT's"], [283.7, 435.5, 4, "99% C 1s", "DFT's"], [523.7, 793.8, 8, "100% O 1s", "DFT's"]], "BEB_cross_section_Å²": {"10 eV": 0.101, "12 eV": 0.276, "15 eV": 1.27, "20 eV": 3.52, "30 eV": 7.38, "50 eV": 11.3, "70 eV": 12.7, "100 eV": 13.0, "200 eV": 11.3, "500 eV": 7.25, "1000 eV": 4.6}, "its_peak": {"eV": 94, "Å²": 13.0}, "BEB_rate_coefficient_for_Maxwellian_electrons_m³_per_s": {"kT = 2 eV": 2.3e-16, "kT = 3 eV": 1.9e-15, "kT = 5 eV": 1.3e-14, "kT = 10 eV": 7.4e-14}, "agreement": "Its first level, at 8.74 eV, is 1% above ωB97M-V's vertical ionisation energy. Its peak is 17% above that on Hartree–Fock's levels, and its rate at kT = 3 eV is 33% above theirs."}, "in_ωB97M-V": {"dipole_moment_D": 0.4, "mean_polarisability_Å³": 9.46}, "atoms_in_ωB97X-D3(BJ)_Å": "Ga 0.000 0.000 0.000; O -0.151 -1.246 1.551; C -1.348 -1.540 1.232; O -1.872 -1.015 0.226; H -1.903 -2.255 1.849; O 1.456 1.274 0.913; C 0.505 2.068 1.081; O -0.662 1.756 0.680; H 0.659 3.036 1.572", "run_times": ["ωB97X-D3(BJ) relaxations of a neutral species, with its vibrations, and its single points in four functionals and with spin–orbit coupling, and its ions at that structure, its Hartree–Fock orbitals and its dipole in small fields, in PySCF (9 atoms): 921 s on 8 vCPUs (AMD EPYC).", "ωB97X-D3(BJ) single points of a neutral and its cation, with the neutral's Hartree–Fock orbitals and G0W0 levels, in PySCF (9 atoms): 245 s on 4 vCPUs (AMD EPYC)."]}